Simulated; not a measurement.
{"material": "Ni₃Sn₄ on AlGaN₂(10-10)", "family": "contacts to nitride semiconductors", "design": {"semiconductor": "AlGaN2", "face": "(10-10)", "contact": "Ni3Sn4"}, "name": "Ni₃Sn₄ on AlGaN₂(10-10)", "semiconductor": "AlGaN2", "semiconductor_face": "(10-10)", "contact": "Ni3Sn4", "contact_structure": "relaxed from COD 2106093", "contact_space_group": "C2/m", "spin": "none, so any magnetic order is left out", "terminating_element": null, "segregated_element": null, "method": "Periodic cells of alternating semiconductor and contact, each with two interfaces and its own orientation of the contact, which takes the strain. The learned potential PET-MAD chose each cell's endings and arrangement. Our DFT code then relaxed all but the semiconductor's middle in r²SCAN (PAW, 480 eV). A barrier joins r²SCAN's Fermi level to the bulk's HSE06 band edges through the electrostatic potential in that middle, with spin–orbit coupling in the valence edge. It is the named face's, and the interface energy is the mean of that face's and the opposite one's. The interface energy is against the bulk semiconductor and the strained contact, whose strain energy is the learned potential's, at the chemical potentials given, which are in the middle of any range that is left free, and against the pure element for any added atoms. That with no reservoir has each cell at the potentials that favour it least, of those that the two crystals allow with the difference between the two mixed elements held as given. A relaxation has settled once its forces are under 0.12 eV/Å and the next step promises under 0.03 eV, or once they are under 0.35 eV/Å and two steps have gained under 0.03 eV.", "check_against_measurements": {"summary": "This method failed its comparison with measurements on such contacts. Against published electron barriers of 13 contacts on GaN and AlN, it was 1.16 eV off (root mean square), though studies of n-type and p-type layers differ by more than that among themselves. Within one study, the difference between two contacts was 1.00 eV off, which is worse than the 0.42 eV of predicting none. AlGaN₂, BN, most compounds and interface energies are unchecked. That comparison came before the search was made to favour stoichiometric faces, and a rerun of most of its cases was still worse than predicting none. The calculated gaps of GaN and AlN are 3.15 and 5.61 eV, against a measured 3.43 (Liu et al., MRS Proceedings) and 6.02 (Physical Review B 82, 075208, 2010). So these values are this method's, and aren't known to be a real contact's.", "properties": {}}, "notes": ["this face is nonpolar, but the ordered crystal's two sides differ, so the barrier is one side's, and is rough, as the potential's slope in the semiconductor's middle is followed in a straight line to the face", "every interface is clean and at 0 K; the search lets the outer 3 to 4 Å of each crystal mix, which for a reactive metal can take up most or all of the contact, as that may be only 11 Å thick", "the search is short and can miss the lowest arrangement, and the barriers have no image lowering or band bending", "the k-mesh is shifted to leave out the zone's centre, so states at a band's very edge aren't sampled; a negative barrier means that the Fermi level lies in the band, and its size is rough", "VASP supplied the band edges' small steps from the k-mesh to the true extrema, and the spin–orbit shift", "the two mixed elements' chemical potentials differ as the energies of formation of AlN and GaN do, or as nearly as the contact allows", "in choosing the cells, any more or less N than a stoichiometric face has was priced at whichever end of the semiconductor's range of chemical potentials favours it least", "AlGaN₂ is an ordered crystal, which stands for the alloy with equal parts"], "electron_barrier_eV": 2.04, "hole_barrier_eV": 2.14, "hse06_band_gap_eV": 4.18, "interface_energy_J_per_m2": 1.92, "interface_energy_with_no_reservoir_J_per_m2": 1.96, "values_are": "means over the cells", "cells_without_a_result": 0, "barrier_standard_error_eV": 0.14, "barrier_standard_error_is": "from the 0.27 eV by which such a contact's cells usually scatter", "chemical_potentials_against_the_elements_eV": {"Al": -2.6, "Ga": -0.65, "N": -0.65, "Ni": -0.29, "Sn": -0.21}, "cells": [{"contact_face": "(100)", "contact_strains_percent": [3.4, -2.1], "area_angstrom2": 64.1, "formula": "Al36Ga36N72Ni20Sn30", "electron_barrier_eV": 2.15, "hole_barrier_eV": 2.04, "interface_energy_J_per_m2": 1.87, "rough_electron_barrier_at_the_opposite_face_eV": 1.48, "k_mesh": [6, 2, 1], "largest_force_eV_per_angstrom": 0.099, "relaxation_settled": true, "thickest_mixed_layer_angstrom": 0.0, "contact_atoms": 50, "contact_atoms_over_3.6_angstrom_from_the_semiconductors": 36, "structure_from_the_learned_potential": {"lattice_angstrom": [[0.0, 5.098, 0.0], [-12.582, 0.0, 0.0], [-3.672, 2.299, 39.359]], "species": ["Sn", "Sn", "Sn", "Ni", "Ni", "Ni", "Sn", "Sn", "Sn", "Ni", "Sn", "Sn", "Sn", "N", "N", "N", "N", "Al", "Al", "Al", "Al", "Ga", "Ga", "N", "N", "N", "N", "Ga", "Ga", "N", "N", "Al", "Al", "Al", "Al", "N", "N", "N", "N", "N", "N", "Ga", "Ga", "Ga", "Ga", "Al", "N", "Al", "N", "Al", "N", "Al", "N", "Ga", "N", "Ga", "N", "Ga", "N", "Ga", "N", "Al", "N", "Al", "N", "Al", "N", "Al", "N", "Ga", "N", "Ga", "N", "Ga", "N", "Ga", "N", "Al", "N", "Al", "N", "Al", "N", "Al", "N", "Ga", "N", "Ga", "N", "Ga", "N", "Ga", "N", "Al", "N", "Al", "N", "Al", "N", "Al", "N", "Ga", "N", "Ga", "N", "Ga", "N", "Ga", "N", "Al", "N", "Al", "N", "Al", "N", "Al", "N", "Ga", "N", "Ga", "N", "Ga", "N", "Ga", "N", "Al", "Al", "Al", "Al", "N", "N", "N", "N", "N", "N", "Ga", "Ga", "N", "N", "Ga", "Ga", "Al", "Al", "Al", "Al", "N", "N", "N", "N", "N", "N", "N", "N", "Ga", "Ga", "Ga", "Ga", "Ni", "Sn", "Sn", "Sn", "Sn", "Sn", "Sn", "Ni", "Ni", "Ni", "Ni", "Ni", "Ni", "Sn", "Sn", "Sn", "Sn", "Sn", "Sn", "Ni", "Ni", "Ni", "Sn", "Sn", "Sn", "Sn", "Sn", "Sn", "Ni", "Ni", "Ni", "Ni", "Ni", "Ni", "Sn", "Sn", "Sn"], "cartesian_positions_angstrom": [[-4.206, 2.193, -16.174], [-8.377, 2.191, -16.165], [-0.004, 2.236, -16.061], [-6.29, 3.556, -15.295], [-2.09, 3.567, -15.208], [-10.498, 3.566, -15.201], [-4.198, 4.836, -14.393], [-8.386, 4.83, -14.383], [-0.005, 4.827, -14.246], [-0.0, 2.222, -13.277], [-6.291, 2.103, -13.309], [-9.981, 2.154, -13.228], [-2.604, 2.157, -13.23], [-0.0, 3.187, -11.452], [-6.291, 3.223, -11.402], [-9.47, 3.205, -11.355], [-3.114, 3.205, -11.357], [0.0, 5.091, -11.327], [-6.291, 5.088, -11.317], [-9.441, 5.066, -11.281], [-3.14, 5.065, -11.279], [-7.875, 2.552, -10.471], [-4.708, 2.552, -10.471], [-7.865, 0.583, -10.447], [-4.717, 0.583, -10.448], [-11.019, 0.575, -10.431], [-1.563, 0.575, -10.431], [-1.526, 2.552, -10.43], [-11.056, 2.552, -10.429], [-4.717, 3.207, -8.657], [-7.865, 3.208, -8.657], [-7.862, 5.098, -8.601], [-4.718, 5.097, -8.601], [-11.012, 5.094, -8.591], [-1.568, 5.094, -8.591], [-11.019, 3.206, -8.625], [-1.564, 3.206, -8.626], [-6.291, 0.581, -7.725], [-9.435, 0.58, -7.723], [-3.146, 0.58, -7.723], [-12.582, 0.58, -7.712], [-6.291, 2.547, -7.726], [-9.434, 2.545, -7.72], [-3.148, 2.544, -7.72], [-0.0, 2.542, -7.696], [-6.29, 0.008, -5.891], [-6.291, 3.211, -5.918], [-3.145, 0.007, -5.89], [-3.146, 3.211, -5.915], [-12.581, 0.007, -5.884], [-12.582, 3.213, -5.901], [-9.435, 0.007, -5.89], [-9.436, 3.211, -5.915], [-7.864, 2.55, -4.994], [-7.864, 0.584, -4.994], [-4.718, 2.55, -4.994], [-4.718, 0.584, -4.994], [-1.573, 2.55, -4.994], [-1.573, 0.584, -4.994], [-11.009, 2.55, -4.994], [-11.009, 0.584, -4.994], [-4.718, 0.012, -3.178], [-4.718, 3.217, -3.178], [-1.573, 0.012, -3.178], [-1.573, 3.217, -3.178], [-11.009, 0.012, -3.178], [-11.009, 3.217, -3.178], [-7.864, 0.012, -3.178], [-7.864, 3.217, -3.178], [-6.291, 2.55, -2.27], [-6.291, 0.584, -2.27], [-3.145, 2.55, -2.27], [-3.145, 0.584, -2.27], [-12.582, 2.55, -2.27], [-12.582, 0.584, -2.27], [-9.436, 2.55, -2.27], [-9.436, 0.584, -2.27], [-3.145, 0.012, -0.454], [-3.145, 3.217, -0.454], [-12.582, 0.012, -0.454], [-12.582, 3.217, -0.454], [-9.436, 0.012, -0.454], [-9.436, 3.217, -0.454], [-6.291, 0.012, -0.454], [-6.291, 3.217, -0.454], [-4.718, 2.55, 0.454], [-4.718, 0.584, 0.454], [-1.573, 2.55, 0.454], [-1.573, 0.584, 0.454], [-11.009, 2.55, 0.454], [-11.009, 0.584, 0.454], [-7.864, 2.55, 0.454], [-7.864, 0.584, 0.454], [-1.573, 0.012, 2.27], [-1.573, 3.217, 2.27], [-11.009, 0.012, 2.27], [-11.009, 3.217, 2.27], [-7.864, 0.012, 2.27], [-7.864, 3.217, 2.27], [-4.718, 0.012, 2.27], [-4.718, 3.217, 2.27], [-3.145, 2.55, 3.178], [-3.145, 0.584, 3.178], [-12.582, 2.55, 3.178], [-12.582, 0.584, 3.178], [-9.436, 2.55, 3.178], [-9.436, 0.584, 3.178], [-6.291, 2.55, 3.178], [-6.291, 0.584, 3.178], [-12.582, 0.012, 4.994], [-12.582, 3.217, 4.994], [-9.436, 0.012, 4.994], [-9.436, 3.217, 4.994], [-6.291, 0.012, 4.994], [-6.291, 3.217, 4.994], [-3.145, 0.012, 4.994], [-3.145, 3.217, 4.994], [-1.572, 2.55, 5.894], [-1.573, 0.587, 5.89], [-11.006, 2.552, 5.897], [-11.005, 0.589, 5.9], [-7.863, 2.557, 5.903], [-7.864, 0.59, 5.914], [-4.72, 2.552, 5.896], [-4.723, 0.589, 5.9], [-1.572, 5.102, 7.684], [-4.729, 5.11, 7.702], [-10.997, 5.11, 7.702], [-7.863, 5.123, 7.724], [-10.997, 3.216, 7.728], [-4.729, 3.216, 7.727], [-1.572, 3.207, 7.728], [-7.863, 3.228, 7.737], [-3.15, 0.577, 8.576], [-12.578, 0.577, 8.577], [-3.154, 2.533, 8.608], [-12.572, 2.533, 8.608], [-6.291, 0.599, 8.644], [-9.436, 0.599, 8.644], [-6.296, 2.563, 8.638], [-9.43, 2.564, 8.639], [-3.13, 5.094, 10.365], [-0.015, 5.094, 10.366], [-6.282, 5.14, 10.454], [-9.444, 5.141, 10.454], [-12.559, 3.198, 10.456], [-3.167, 3.198, 10.456], [-6.296, 3.249, 10.488], [-9.429, 3.25, 10.489], [-1.574, 0.589, 11.205], [-4.676, 0.611, 11.278], [-11.052, 0.611, 11.278], [-7.864, 0.684, 11.335], [-1.572, 2.524, 11.35], [-4.738, 2.536, 11.372], [-10.988, 2.537, 11.374], [-7.863, 2.618, 11.445], [-1.572, 4.558, 12.806], [-11.715, 5.006, 13.28], [-4.011, 5.014, 13.283], [-7.863, 4.837, 13.32], [-5.729, 2.445, 14.211], [-10.001, 2.445, 14.209], [-1.577, 2.414, 14.322], [-5.832, 4.969, 15.018], [-9.895, 4.97, 15.013], [-1.58, 4.974, 15.191], [-7.864, 1.331, 15.562], [-12.04, 1.313, 15.606], [-3.696, 1.311, 15.612], [-12.061, 3.832, 16.261], [-3.676, 3.826, 16.268], [-7.862, 3.843, 16.281], [-5.765, 1.037, 17.367], [-1.581, 1.049, 17.439], [-9.962, 1.043, 17.356], [-3.684, 2.349, 18.289], [-12.055, 2.349, 18.271], [-7.858, 2.336, 18.242], [-5.758, 3.701, 19.134], [-1.593, 3.701, 19.154], [-9.962, 3.704, 19.1], [-3.676, 0.835, 20.292], [-12.086, 0.828, 20.264], [-7.844, 0.83, 20.25], [-3.675, 3.378, 20.859], [-12.081, 3.373, 20.787], [-7.849, 3.373, 20.772], [-5.756, 4.825, 21.604], [-1.6, 4.826, 21.621], [-9.964, 4.823, 21.521], [-5.754, 2.276, 22.157], [-1.598, 2.276, 22.165], [-9.961, 2.27, 22.064]]}, "structure_relaxed_in_r2scan": {"lattice_angstrom": [[0.0, 5.098, 0.0], [-12.582, 0.0, 0.0], [-3.694, 2.305, 39.394]], "species": ["Sn", "Sn", "Sn", "Ni", "Ni", "Ni", "Sn", "Sn", "Sn", "Ni", "Sn", "Sn", "Sn", "N", "N", "N", "N", "Al", "Al", "Al", "Al", "Ga", "Ga", "N", "N", "N", "N", "Ga", "Ga", "N", "N", "Al", "Al", "Al", "Al", "N", "N", "N", "N", "N", "N", "Ga", "Ga", "Ga", "Ga", "Al", "N", "Al", "N", "Al", "N", "Al", "N", "Ga", "N", "Ga", "N", "Ga", "N", "Ga", "N", "Al", "N", "Al", "N", "Al", "N", "Al", "N", "Ga", "N", "Ga", "N", "Ga", "N", "Ga", "N", "Al", "N", "Al", "N", "Al", "N", "Al", "N", "Ga", "N", "Ga", "N", "Ga", "N", "Ga", "N", "Al", "N", "Al", "N", "Al", "N", "Al", "N", "Ga", "N", "Ga", "N", "Ga", "N", "Ga", "N", "Al", "N", "Al", "N", "Al", "N", "Al", "N", "Ga", "N", "Ga", "N", "Ga", "N", "Ga", "N", "Al", "Al", "Al", "Al", "N", "N", "N", "N", "N", "N", "Ga", "Ga", "N", "N", "Ga", "Ga", "Al", "Al", "Al", "Al", "N", "N", "N", "N", "N", "N", "N", "N", "Ga", "Ga", "Ga", "Ga", "Ni", "Sn", "Sn", "Sn", "Sn", "Sn", "Sn", "Ni", "Ni", "Ni", "Ni", "Ni", "Ni", "Sn", "Sn", "Sn", "Sn", "Sn", "Sn", "Ni", "Ni", "Ni", "Sn", "Sn", "Sn", "Sn", "Sn", "Sn", "Ni", "Ni", "Ni", "Ni", "Ni", "Ni", "Sn", "Sn", "Sn"], "cartesian_positions_angstrom": [[-4.164, 2.135, -16.181], [-8.392, 2.13, -16.178], [0.005, 2.193, -16.089], [-6.282, 3.496, -15.333], [-2.07, 3.549, -15.214], [-10.502, 3.547, -15.22], [-4.213, 4.789, -14.454], [-8.36, 4.779, -14.454], [0.005, 4.855, -14.266], [0.003, 2.217, -13.213], [-6.296, 2.056, -13.316], [-9.978, 2.117, -13.24], [-2.595, 2.117, -13.239], [-0.001, 3.211, -11.404], [-6.291, 3.245, -11.394], [-9.474, 3.234, -11.354], [-3.108, 3.235, -11.356], [-0.001, 5.11, -11.348], [-6.293, 5.116, -11.342], [-9.452, 5.1, -11.301], [-3.131, 5.101, -11.302], [-7.876, 2.575, -10.488], [-4.706, 2.576, -10.489], [-7.871, 0.601, -10.437], [-4.713, 0.602, -10.44], [-11.024, 0.592, -10.411], [-1.56, 0.592, -10.41], [-1.532, 2.571, -10.434], [-11.051, 2.571, -10.434], [-4.717, 3.217, -8.649], [-7.865, 3.217, -8.648], [-7.865, 5.111, -8.619], [-4.718, 5.112, -8.62], [-11.015, 5.108, -8.6], [-1.568, 5.108, -8.6], [-11.017, 3.216, -8.608], [-1.566, 3.217, -8.608], [-6.291, 0.589, -7.72], [-9.435, 0.588, -7.712], [-3.148, 0.589, -7.713], [-12.582, 0.59, -7.698], [-6.291, 2.555, -7.736], [-9.432, 2.552, -7.725], [-3.15, 2.552, -7.725], [-0.0, 2.549, -7.7], [-6.291, 0.01, -5.902], [-6.291, 3.211, -5.913], [-3.146, 0.01, -5.898], [-3.147, 3.212, -5.906], [-12.582, 0.009, -5.89], [-12.582, 3.215, -5.891], [-9.436, 0.01, -5.898], [-9.435, 3.212, -5.906], [-7.864, 2.55, -4.994], [-7.864, 0.584, -4.994], [-4.718, 2.55, -4.994], [-4.718, 0.584, -4.994], [-1.573, 2.55, -4.994], [-1.573, 0.584, -4.994], [-11.009, 2.55, -4.994], [-11.009, 0.584, -4.994], [-4.718, 0.012, -3.178], [-4.718, 3.217, -3.178], [-1.573, 0.012, -3.178], [-1.573, 3.217, -3.178], [-11.009, 0.012, -3.178], [-11.009, 3.217, -3.178], [-7.864, 0.012, -3.178], [-7.864, 3.217, -3.178], [-6.291, 2.55, -2.27], [-6.291, 0.584, -2.27], [-3.145, 2.55, -2.27], [-3.145, 0.584, -2.27], [-12.582, 2.55, -2.27], [-12.582, 0.584, -2.27], [-9.436, 2.55, -2.27], [-9.436, 0.584, -2.27], [-3.145, 0.012, -0.454], [-3.145, 3.217, -0.454], [-12.582, 0.012, -0.454], [-12.582, 3.217, -0.454], [-9.436, 0.012, -0.454], [-9.436, 3.217, -0.454], [-6.291, 0.012, -0.454], [-6.291, 3.217, -0.454], [-4.718, 2.55, 0.454], [-4.718, 0.584, 0.454], [-1.573, 2.55, 0.454], [-1.573, 0.584, 0.454], [-11.009, 2.55, 0.454], [-11.009, 0.584, 0.454], [-7.864, 2.55, 0.454], [-7.864, 0.584, 0.454], [-1.573, 0.012, 2.27], [-1.573, 3.217, 2.27], [-11.009, 0.012, 2.27], [-11.009, 3.217, 2.27], [-7.864, 0.012, 2.27], [-7.864, 3.217, 2.27], [-4.718, 0.012, 2.27], [-4.718, 3.217, 2.27], [-3.145, 2.55, 3.178], [-3.145, 0.584, 3.178], [-12.582, 2.55, 3.178], [-12.582, 0.584, 3.178], [-9.436, 2.55, 3.178], [-9.436, 0.584, 3.178], [-6.291, 2.55, 3.178], [-6.291, 0.584, 3.178], [-12.582, 0.012, 4.994], [-12.582, 3.217, 4.994], [-9.436, 0.012, 4.994], [-9.436, 3.217, 4.994], [-6.291, 0.012, 4.994], [-6.291, 3.217, 4.994], [-3.145, 0.012, 4.994], [-3.145, 3.217, 4.994], [-1.573, 2.548, 5.905], [-1.573, 0.588, 5.88], [-11.006, 2.55, 5.906], [-11.004, 0.589, 5.889], [-7.864, 2.555, 5.915], [-7.863, 0.59, 5.904], [-4.721, 2.55, 5.907], [-4.723, 0.589, 5.889], [-1.572, 5.103, 7.69], [-4.731, 5.112, 7.706], [-10.995, 5.112, 7.705], [-7.863, 5.123, 7.73], [-10.996, 3.217, 7.718], [-4.73, 3.217, 7.719], [-1.573, 3.207, 7.722], [-7.863, 3.227, 7.732], [-3.151, 0.582, 8.56], [-12.575, 0.582, 8.559], [-3.155, 2.537, 8.625], [-12.571, 2.536, 8.624], [-6.291, 0.606, 8.631], [-9.434, 0.606, 8.63], [-6.294, 2.568, 8.657], [-9.432, 2.568, 8.658], [-3.128, 5.101, 10.367], [-0.014, 5.101, 10.365], [-6.277, 5.15, 10.46], [-9.447, 5.15, 10.459], [-12.556, 3.203, 10.44], [-3.17, 3.203, 10.443], [-6.296, 3.26, 10.479], [-9.431, 3.26, 10.479], [-1.57, 0.6, 11.176], [-4.672, 0.622, 11.267], [-11.051, 0.622, 11.265], [-7.862, 0.691, 11.325], [-1.571, 2.533, 11.376], [-4.74, 2.552, 11.41], [-10.988, 2.554, 11.412], [-7.863, 2.635, 11.469], [-1.57, 4.557, 12.811], [-11.713, 4.985, 13.271], [-4.009, 4.99, 13.277], [-7.866, 4.836, 13.314], [-5.731, 2.447, 14.207], [-10.009, 2.448, 14.217], [-1.579, 2.427, 14.312], [-5.855, 4.978, 14.997], [-9.878, 4.984, 15.002], [-1.581, 4.99, 15.205], [-7.872, 1.341, 15.665], [-12.043, 1.337, 15.652], [-3.693, 1.335, 15.636], [-12.051, 3.844, 16.252], [-3.696, 3.84, 16.252], [-7.865, 3.849, 16.282], [-5.763, 1.035, 17.355], [-1.58, 1.058, 17.44], [-9.974, 1.039, 17.371], [-3.69, 2.353, 18.284], [-12.06, 2.366, 18.296], [-7.858, 2.348, 18.276], [-5.762, 3.722, 19.131], [-1.591, 3.722, 19.137], [-9.971, 3.728, 19.117], [-3.686, 0.82, 20.279], [-12.094, 0.804, 20.265], [-7.838, 0.804, 20.257], [-3.678, 3.372, 20.798], [-12.09, 3.353, 20.782], [-7.849, 3.349, 20.776], [-5.746, 4.803, 21.646], [-1.625, 4.793, 21.656], [-9.963, 4.781, 21.569], [-5.749, 2.252, 22.152], [-1.612, 2.247, 22.146], [-9.969, 2.229, 22.056]]}}, {"contact_face": "(100)", "contact_strains_percent": [3.4, -2.1], "area_angstrom2": 64.1, "formula": "Al36Ga36N72Ni26Sn36", "electron_barrier_eV": 2.09, "hole_barrier_eV": 2.09, "interface_energy_J_per_m2": 1.89, "rough_electron_barrier_at_the_opposite_face_eV": 1.58, "k_mesh": [6, 2, 1], "largest_force_eV_per_angstrom": 0.079, "relaxation_settled": true, "thickest_mixed_layer_angstrom": 0.0, "contact_atoms": 62, "contact_atoms_over_3.6_angstrom_from_the_semiconductors": 47, "structure_from_the_learned_potential": {"lattice_angstrom": [[0.0, 5.098, 0.0], [-12.582, 0.0, 0.0], [-5.756, -0.591, 42.505]], "species": ["Sn", "Sn", "Sn", "Ni", "Ni", "Ni", "Ni", "Ni", "Sn", "Sn", "Sn", "Ni", "Sn", "Sn", "Sn", "Ni", "N", "N", "N", "Al", "Al", "Al", "N", "Al", "Ga", "N", "N", "Ga", "N", "Ga", "N", "Ga", "N", "N", "Al", "Al", "Al", "N", "Al", "N", "N", "N", "N", "N", "Ga", "Ga", "Ga", "Ga", "Al", "N", "Al", "N", "Al", "N", "Al", "N", "Ga", "N", "Ga", "N", "Ga", "N", "Ga", "N", "Al", "N", "Al", "N", "Al", "N", "Al", "N", "Ga", "N", "Ga", "N", "Ga", "N", "Ga", "N", "Al", "N", "Al", "N", "Al", "N", "Al", "N", "Ga", "N", "Ga", "N", "Ga", "N", "Ga", "N", "Al", "N", "Al", "N", "Al", "N", "Al", "N", "Ga", "N", "Ga", "N", "Ga", "N", "Ga", "N", "Al", "N", "Al", "N", "Al", "N", "Al", "N", "Ga", "N", "Ga", "N", "Ga", "N", "Ga", "N", "Al", "Al", "Al", "Al", "N", "N", "N", "N", "N", "N", "Ga", "Ga", "N", "N", "Ga", "Ga", "Al", "Al", "Al", "Al", "N", "N", "N", "N", "N", "N", "N", "N", "Ga", "Ga", "Ga", "Ga", "Ni", "Sn", "Sn", "Sn", "Sn", "Sn", "Sn", "Ni", "Ni", "Ni", "Ni", "Ni", "Ni", "Sn", "Sn", "Sn", "Sn", "Sn", "Sn", "Ni", "Ni", "Ni", "Sn", "Sn", "Sn", "Sn", "Sn", "Sn", "Ni", "Ni", "Ni", "Ni", "Ni", "Ni", "Sn", "Sn", "Sn", "Sn", "Sn", "Sn", "Ni", "Ni", "Ni", "Sn", "Sn", "Sn"], "cartesian_positions_angstrom": [[-3.12, 1.35, -16.39], [-11.652, 1.331, -16.373], [-7.264, 1.322, -16.24], [-7.44, 3.86, -15.75], [-11.562, 3.883, -15.722], [-3.108, 3.917, -15.693], [-5.168, 2.464, -15.06], [-1.106, 2.46, -15.07], [-9.63, 4.819, -14.364], [-1.029, 5.024, -14.244], [-4.875, 5.068, -14.173], [-7.292, 0.363, -13.69], [-3.108, 2.39, -13.403], [-11.818, 2.457, -13.368], [-7.012, 2.829, -13.321], [-9.383, 1.882, -12.93], [-3.137, 3.242, -11.407], [-12.522, 3.184, -11.392], [-9.416, 3.174, -11.38], [-6.351, 5.11, -11.319], [-3.175, 5.102, -11.321], [-9.394, 5.065, -11.3], [-6.326, 3.234, -11.305], [-0.006, 5.039, -11.295], [-1.546, 2.549, -10.505], [-1.582, 0.588, -10.483], [-4.743, 0.603, -10.473], [-4.732, 2.561, -10.484], [-11.014, 0.553, -10.453], [-10.964, 2.524, -10.424], [-7.87, 0.583, -10.36], [-7.887, 2.538, -10.378], [-1.566, 3.208, -8.687], [-4.714, 3.215, -8.667], [-4.724, 5.108, -8.619], [-1.576, 5.101, -8.62], [-11.009, 5.084, -8.599], [-11.005, 3.196, -8.623], [-7.863, 5.091, -8.557], [-7.868, 3.207, -8.583], [-3.145, 0.585, -7.741], [-0.008, 0.576, -7.732], [-6.279, 0.583, -7.708], [-9.449, 0.576, -7.703], [-3.141, 2.553, -7.739], [-0.007, 2.542, -7.724], [-6.277, 2.547, -7.709], [-9.441, 2.537, -7.688], [-6.286, 0.008, -5.885], [-6.286, 3.213, -5.906], [-3.145, 0.01, -5.9], [-3.144, 3.211, -5.926], [-12.583, 0.007, -5.895], [-12.585, 3.209, -5.918], [-9.439, 0.005, -5.88], [-9.439, 3.212, -5.894], [-7.864, 2.55, -4.994], [-7.864, 0.584, -4.994], [-4.718, 2.55, -4.994], [-4.718, 0.584, -4.994], [-1.573, 2.55, -4.994], [-1.573, 0.584, -4.994], [-11.009, 2.55, -4.994], [-11.009, 0.584, -4.994], [-4.718, 0.012, -3.178], [-4.718, 3.217, -3.178], [-1.573, 0.012, -3.178], [-1.573, 3.217, -3.178], [-11.009, 0.012, -3.178], [-11.009, 3.217, -3.178], [-7.864, 0.012, -3.178], [-7.864, 3.217, -3.178], [-6.291, 2.55, -2.27], [-6.291, 0.584, -2.27], [-3.145, 2.55, -2.27], [-3.145, 0.584, -2.27], [-12.582, 2.55, -2.27], [-12.582, 0.584, -2.27], [-9.436, 2.55, -2.27], [-9.436, 0.584, -2.27], [-3.145, 0.012, -0.454], [-3.145, 3.217, -0.454], [-12.582, 0.012, -0.454], [-12.582, 3.217, -0.454], [-9.436, 0.012, -0.454], [-9.436, 3.217, -0.454], [-6.291, 0.012, -0.454], [-6.291, 3.217, -0.454], [-4.718, 2.55, 0.454], [-4.718, 0.584, 0.454], [-1.573, 2.55, 0.454], [-1.573, 0.584, 0.454], [-11.009, 2.55, 0.454], [-11.009, 0.584, 0.454], [-7.864, 2.55, 0.454], [-7.864, 0.584, 0.454], [-1.573, 0.012, 2.27], [-1.573, 3.217, 2.27], [-11.009, 0.012, 2.27], [-11.009, 3.217, 2.27], [-7.864, 0.012, 2.27], [-7.864, 3.217, 2.27], [-4.718, 0.012, 2.27], [-4.718, 3.217, 2.27], [-3.145, 2.55, 3.178], [-3.145, 0.584, 3.178], [-12.582, 2.55, 3.178], [-12.582, 0.584, 3.178], [-9.436, 2.55, 3.178], [-9.436, 0.584, 3.178], [-6.291, 2.55, 3.178], [-6.291, 0.584, 3.178], [-12.582, 0.012, 4.994], [-12.582, 3.217, 4.994], [-9.436, 0.012, 4.994], [-9.436, 3.217, 4.994], [-6.291, 0.012, 4.994], [-6.291, 3.217, 4.994], [-3.145, 0.012, 4.994], [-3.145, 3.217, 4.994], [-1.57, 2.552, 5.898], [-1.568, 0.588, 5.901], [-11.009, 2.555, 5.904], [-11.01, 0.588, 5.912], [-7.866, 2.552, 5.898], [-7.869, 0.589, 5.9], [-4.718, 2.551, 5.894], [-4.718, 0.59, 5.888], [-4.718, 5.109, 7.684], [-7.876, 5.112, 7.704], [-1.559, 5.111, 7.705], [-11.008, 5.117, 7.724], [-7.875, 3.217, 7.727], [-1.561, 3.217, 7.728], [-4.718, 3.215, 7.725], [-11.009, 3.222, 7.737], [-3.142, 0.586, 8.574], [-6.295, 0.587, 8.573], [-6.297, 2.543, 8.609], [-3.138, 2.543, 8.61], [-9.441, 0.592, 8.645], [-12.578, 0.592, 8.645], [-9.441, 2.556, 8.641], [-12.575, 2.556, 8.641], [-6.277, 5.117, 10.365], [-3.16, 5.117, 10.367], [-9.434, 5.126, 10.459], [-0.001, 5.127, 10.46], [-6.309, 3.219, 10.453], [-3.127, 3.219, 10.453], [-9.444, 3.232, 10.487], [-12.574, 3.232, 10.488], [-4.719, 0.636, 11.202], [-1.606, 0.613, 11.271], [-7.832, 0.612, 11.27], [-11.01, 0.644, 11.368], [-4.718, 2.57, 11.36], [-7.877, 2.542, 11.372], [-1.559, 2.542, 11.374], [-11.008, 2.583, 11.45], [-4.716, 4.674, 12.818], [-2.255, 4.957, 13.279], [-7.175, 4.966, 13.28], [-11.006, 4.655, 13.34], [-8.781, 2.62, 14.305], [-0.653, 2.617, 14.308], [-4.72, 2.694, 14.441], [-8.987, 0.12, 15.004], [-0.448, 0.119, 15.005], [-4.716, 0.183, 15.189], [-6.836, 3.792, 15.881], [-2.595, 3.796, 15.883], [-11.009, 3.834, 15.906], [-11.009, 1.286, 16.253], [-2.628, 1.254, 16.331], [-6.812, 1.249, 16.329], [-8.913, 4.067, 17.474], [-0.522, 4.071, 17.477], [-4.716, 4.048, 17.502], [-11.009, 2.73, 18.34], [-2.608, 2.725, 18.383], [-6.82, 2.723, 18.377], [-8.919, 1.38, 19.206], [-0.518, 1.384, 19.219], [-4.71, 1.374, 19.229], [-11.019, 4.241, 20.361], [-2.608, 4.242, 20.379], [-6.812, 4.244, 20.368], [-11.013, 1.696, 20.883], [-2.61, 1.689, 20.91], [-6.814, 1.694, 20.884], [-8.917, 0.258, 21.654], [-0.519, 0.26, 21.683], [-4.706, 0.249, 21.678], [-8.924, 2.808, 22.183], [-0.524, 2.812, 22.224], [-4.708, 2.796, 22.188], [-11.015, 0.594, 23.348], [-2.613, 0.55, 23.373], [-6.809, 0.586, 23.321], [-0.508, 4.334, 24.241], [-4.731, 4.303, 24.189], [-8.91, 4.331, 24.175], [-11.002, 3.044, 25.111], [-2.628, 2.971, 25.125], [-6.828, 3.04, 25.056]]}, "structure_relaxed_in_r2scan": {"lattice_angstrom": [[0.0, 5.098, 0.0], [-12.582, 0.0, 0.0], [-5.803, -0.557, 42.53]], "species": ["Sn", "Sn", "Sn", "Ni", "Ni", "Ni", "Ni", "Ni", "Sn", "Sn", "Sn", "Ni", "Sn", "Sn", "Sn", "Ni", "N", "N", "N", "Al", "Al", "Al", "N", "Al", "Ga", "N", "N", "Ga", "N", "Ga", "N", "Ga", "N", "N", "Al", "Al", "Al", "N", "Al", "N", "N", "N", "N", "N", "Ga", "Ga", "Ga", "Ga", "Al", "N", "Al", "N", "Al", "N", "Al", "N", "Ga", "N", "Ga", "N", "Ga", "N", "Ga", "N", "Al", "N", "Al", "N", "Al", "N", "Al", "N", "Ga", "N", "Ga", "N", "Ga", "N", "Ga", "N", "Al", "N", "Al", "N", "Al", "N", "Al", "N", "Ga", "N", "Ga", "N", "Ga", "N", "Ga", "N", "Al", "N", "Al", "N", "Al", "N", "Al", "N", "Ga", "N", "Ga", "N", "Ga", "N", "Ga", "N", "Al", "N", "Al", "N", "Al", "N", "Al", "N", "Ga", "N", "Ga", "N", "Ga", "N", "Ga", "N", "Al", "Al", "Al", "Al", "N", "N", "N", "N", "N", "N", "Ga", "Ga", "N", "N", "Ga", "Ga", "Al", "Al", "Al", "Al", "N", "N", "N", "N", "N", "N", "N", "N", "Ga", "Ga", "Ga", "Ga", "Ni", "Sn", "Sn", "Sn", "Sn", "Sn", "Sn", "Ni", "Ni", "Ni", "Ni", "Ni", "Ni", "Sn", "Sn", "Sn", "Sn", "Sn", "Sn", "Ni", "Ni", "Ni", "Sn", "Sn", "Sn", "Sn", "Sn", "Sn", "Ni", "Ni", "Ni", "Ni", "Ni", "Ni", "Sn", "Sn", "Sn", "Sn", "Sn", "Sn", "Ni", "Ni", "Ni", "Sn", "Sn", "Sn"], "cartesian_positions_angstrom": [[-3.077, 1.354, -16.399], [-11.632, 1.338, -16.363], [-7.234, 1.343, -16.242], [-7.305, 3.906, -15.807], [-11.527, 3.895, -15.754], [-3.085, 3.937, -15.748], [-5.123, 2.477, -15.077], [-1.095, 2.462, -15.079], [-9.623, 4.901, -14.389], [-1.013, 5.013, -14.234], [-4.934, 5.051, -14.268], [-7.315, 0.393, -13.645], [-3.092, 2.35, -13.405], [-11.81, 2.455, -13.376], [-7.023, 2.87, -13.353], [-9.392, 1.926, -12.91], [-3.138, 3.271, -11.41], [-12.515, 3.201, -11.383], [-9.42, 3.192, -11.337], [-6.36, 5.125, -11.336], [-3.162, 5.138, -11.356], [-9.396, 5.085, -11.311], [-6.338, 3.242, -11.313], [-0.005, 5.062, -11.323], [-1.546, 2.57, -10.517], [-1.577, 0.605, -10.468], [-4.738, 0.615, -10.478], [-4.734, 2.577, -10.508], [-11.018, 0.56, -10.432], [-10.967, 2.534, -10.418], [-7.873, 0.588, -10.341], [-7.886, 2.543, -10.381], [-1.566, 3.215, -8.679], [-4.716, 3.219, -8.668], [-4.726, 5.115, -8.64], [-1.576, 5.111, -8.633], [-11.011, 5.09, -8.605], [-11.007, 3.199, -8.602], [-7.864, 5.094, -8.562], [-7.866, 3.208, -8.57], [-3.148, 0.589, -7.738], [-0.011, 0.581, -7.721], [-6.276, 0.586, -7.702], [-9.449, 0.578, -7.692], [-3.144, 2.556, -7.75], [-0.01, 2.544, -7.725], [-6.274, 2.548, -7.715], [-9.44, 2.536, -7.688], [-6.286, 0.008, -5.891], [-6.285, 3.212, -5.901], [-3.147, 0.012, -5.908], [-3.144, 3.211, -5.925], [-12.584, 0.008, -5.899], [-12.586, 3.21, -5.91], [-9.44, 0.005, -5.884], [-9.438, 3.212, -5.886], [-7.864, 2.55, -4.994], [-7.864, 0.584, -4.994], [-4.718, 2.55, -4.994], [-4.718, 0.584, -4.994], [-1.573, 2.55, -4.994], [-1.573, 0.584, -4.994], [-11.009, 2.55, -4.994], [-11.009, 0.584, -4.994], [-4.718, 0.012, -3.178], [-4.718, 3.217, -3.178], [-1.573, 0.012, -3.178], [-1.573, 3.217, -3.178], [-11.009, 0.012, -3.178], [-11.009, 3.217, -3.178], [-7.864, 0.012, -3.178], [-7.864, 3.217, -3.178], [-6.291, 2.55, -2.27], [-6.291, 0.584, -2.27], [-3.145, 2.55, -2.27], [-3.145, 0.584, -2.27], [-12.582, 2.55, -2.27], [-12.582, 0.584, -2.27], [-9.436, 2.55, -2.27], [-9.436, 0.584, -2.27], [-3.145, 0.012, -0.454], [-3.145, 3.217, -0.454], [-12.582, 0.012, -0.454], [-12.582, 3.217, -0.454], [-9.436, 0.012, -0.454], [-9.436, 3.217, -0.454], [-6.291, 0.012, -0.454], [-6.291, 3.217, -0.454], [-4.718, 2.55, 0.454], [-4.718, 0.584, 0.454], [-1.573, 2.55, 0.454], [-1.573, 0.584, 0.454], [-11.009, 2.55, 0.454], [-11.009, 0.584, 0.454], [-7.864, 2.55, 0.454], [-7.864, 0.584, 0.454], [-1.573, 0.012, 2.27], [-1.573, 3.217, 2.27], [-11.009, 0.012, 2.27], [-11.009, 3.217, 2.27], [-7.864, 0.012, 2.27], [-7.864, 3.217, 2.27], [-4.718, 0.012, 2.27], [-4.718, 3.217, 2.27], [-3.145, 2.55, 3.178], [-3.145, 0.584, 3.178], [-12.582, 2.55, 3.178], [-12.582, 0.584, 3.178], [-9.436, 2.55, 3.178], [-9.436, 0.584, 3.178], [-6.291, 2.55, 3.178], [-6.291, 0.584, 3.178], [-12.582, 0.012, 4.994], [-12.582, 3.217, 4.994], [-9.436, 0.012, 4.994], [-9.436, 3.217, 4.994], [-6.291, 0.012, 4.994], [-6.291, 3.217, 4.994], [-3.145, 0.012, 4.994], [-3.145, 3.217, 4.994], [-1.57, 2.55, 5.903], [-1.567, 0.588, 5.894], [-11.009, 2.553, 5.912], [-11.009, 0.587, 5.908], [-7.866, 2.55, 5.903], [-7.869, 0.588, 5.894], [-4.718, 2.549, 5.898], [-4.718, 0.59, 5.88], [-4.718, 5.106, 7.685], [-7.878, 5.107, 7.706], [-1.558, 5.107, 7.706], [-11.009, 5.111, 7.729], [-7.877, 3.213, 7.72], [-1.559, 3.213, 7.72], [-4.718, 3.212, 7.716], [-11.009, 3.215, 7.735], [-3.14, 0.586, 8.561], [-6.296, 0.586, 8.561], [-6.297, 2.541, 8.614], [-3.139, 2.541, 8.614], [-9.44, 0.588, 8.64], [-12.577, 0.588, 8.64], [-9.439, 2.551, 8.652], [-12.578, 2.551, 8.653], [-6.273, 5.12, 10.366], [-3.162, 5.12, 10.366], [-9.431, 5.119, 10.465], [-0.005, 5.119, 10.465], [-6.308, 3.218, 10.431], [-3.126, 3.218, 10.432], [-9.441, 3.224, 10.481], [-12.575, 3.224, 10.481], [-4.718, 0.644, 11.183], [-1.605, 0.612, 11.269], [-7.83, 0.612, 11.27], [-11.009, 0.626, 11.371], [-4.718, 2.58, 11.383], [-7.866, 2.545, 11.393], [-1.568, 2.546, 11.394], [-11.008, 2.576, 11.47], [-4.717, 4.664, 12.834], [-2.258, 4.88, 13.258], [-7.176, 4.872, 13.254], [-11.007, 4.615, 13.337], [-8.79, 2.625, 14.295], [-0.644, 2.628, 14.299], [-4.71, 2.687, 14.436], [-9.014, 0.117, 14.972], [-0.42, 0.118, 14.976], [-4.703, 0.179, 15.242], [-6.834, 3.805, 15.897], [-2.593, 3.801, 15.903], [-11.01, 3.872, 15.981], [-11.008, 1.321, 16.248], [-2.598, 1.272, 16.307], [-6.824, 1.273, 16.288], [-8.901, 4.112, 17.476], [-0.532, 4.116, 17.485], [-4.71, 4.065, 17.514], [-11.014, 2.758, 18.356], [-2.597, 2.747, 18.393], [-6.829, 2.75, 18.367], [-8.922, 1.4, 19.212], [-0.518, 1.395, 19.241], [-4.712, 1.38, 19.219], [-11.026, 4.283, 20.372], [-2.603, 4.281, 20.39], [-6.818, 4.282, 20.363], [-11.008, 1.74, 20.867], [-2.629, 1.719, 20.889], [-6.81, 1.728, 20.839], [-8.912, 0.302, 21.676], [-0.53, 0.297, 21.726], [-4.711, 0.288, 21.716], [-8.913, 2.848, 22.173], [-0.523, 2.844, 22.23], [-4.721, 2.834, 22.184], [-11.021, 0.672, 23.352], [-2.619, 0.629, 23.396], [-6.81, 0.67, 23.326], [-0.513, 4.397, 24.229], [-4.737, 4.358, 24.187], [-8.913, 4.392, 24.15], [-10.998, 3.09, 25.095], [-2.623, 3.023, 25.145], [-6.841, 3.094, 25.078]]}}, {"contact_face": "(110)", "contact_strains_percent": [3.0, -3.9], "area_angstrom2": 64.1, "formula": "Al36Ga40N76Ni24Sn32", "electron_barrier_eV": 1.95, "hole_barrier_eV": 2.24, "interface_energy_J_per_m2": 1.87, "rough_electron_barrier_at_the_opposite_face_eV": 1.6, "k_mesh": [4, 4, 1], "largest_force_eV_per_angstrom": 0.11, "relaxation_settled": true, "thickest_mixed_layer_angstrom": 0.0, "contact_atoms": 56, "contact_atoms_over_3.6_angstrom_from_the_semiconductors": 38, "structure_from_the_learned_potential": {"lattice_angstrom": [[-6.291, 0.0, 0.0], [-3.145, -10.195, 0.0], [-1.015, -1.609, 41.969]], "species": ["Sn", "Sn", "Ni", "Sn", "Ni", "Sn", "Ni", "Ni", "Ni", "Ni", "Sn", "Sn", "Sn", "Sn", "Ga", "Ga", "N", "Ga", "Ga", "N", "N", "N", "N", "N", "N", "Al", "N", "Al", "Al", "Al", "Ga", "Ga", "N", "Ga", "Ga", "N", "N", "N", "N", "N", "N", "Al", "N", "Al", "Al", "Al", "N", "N", "N", "N", "Ga", "Ga", "Ga", "Ga", "Al", "N", "Al", "N", "Al", "N", "Al", "N", "Ga", "N", "Ga", "N", "Ga", "N", "Ga", "N", "Al", "N", "Al", "N", "Al", "N", "Al", "N", "Ga", "N", "Ga", "N", "Ga", "N", "Ga", "N", "Al", "N", "Al", "N", "Al", "N", "Al", "N", "Ga", "N", "Ga", "N", "Ga", "N", "Ga", "N", "Al", "N", "Al", "N", "Al", "N", "Al", "N", "Ga", "N", "Ga", "N", "Ga", "N", "Ga", "N", "Al", "N", "Al", "N", "Al", "N", "Al", "N", "Ga", "N", "Ga", "N", "Ga", "N", "Ga", "N", "Al", "Al", "Al", "Al", "N", "N", "N", "N", "N", "N", "N", "N", "Ga", "Ga", "Ga", "Ga", "Al", "Al", "Al", "Al", "N", "N", "N", "N", "N", "N", "N", "Ga", "N", "Ga", "Ga", "Ga", "Sn", "Sn", "Sn", "Sn", "Ni", "Ni", "Ni", "Ni", "Sn", "Sn", "Ni", "Ni", "Sn", "Sn", "Sn", "Sn", "Ni", "Ni", "Sn", "Sn", "Ni", "Ni", "Sn", "Sn", "Ni", "Ni", "Sn", "Sn", "Sn", "Sn", "Ni", "Ni", "Sn", "Sn", "Ni", "Ni", "Sn", "Sn", "Ni", "Ni", "Sn", "Sn"], "cartesian_positions_angstrom": [[-2.122, -2.846, -17.432], [-3.374, -7.785, -17.287], [-7.971, -9.6, -16.764], [-6.387, -7.253, -16.736], [-6.361, -4.484, -16.579], [-5.48, -2.082, -16.372], [-3.321, -1.246, -15.665], [-1.31, -2.305, -15.06], [-8.172, -7.359, -15.042], [-4.525, -7.419, -15.031], [-4.692, -9.947, -14.496], [-1.573, -4.933, -14.459], [-4.775, -5.059, -14.443], [-7.812, -9.829, -14.299], [-3.046, -2.422, -13.371], [-6.271, -7.533, -13.282], [-3.211, -4.376, -13.149], [-6.459, -2.567, -13.127], [-3.184, -7.641, -13.141], [-6.275, -4.5, -13.036], [-3.153, -9.646, -13.012], [-6.207, -9.488, -13.008], [-3.142, -1.873, -11.468], [-6.298, -6.977, -11.395], [-3.157, -6.958, -11.369], [-3.165, -5.061, -11.356], [-6.281, -1.908, -11.355], [-3.125, 0.018, -11.296], [-6.291, -5.105, -11.283], [-6.286, -0.027, -11.259], [-4.69, -2.565, -10.471], [-7.862, -7.655, -10.459], [-1.595, -4.516, -10.442], [-1.597, -2.561, -10.451], [-4.732, -7.657, -10.449], [-4.713, -4.516, -10.424], [-7.855, -9.619, -10.411], [-4.707, -9.619, -10.394], [-4.709, -1.891, -8.658], [-7.866, -6.987, -8.649], [-1.58, -1.891, -8.648], [-7.873, -5.093, -8.614], [-4.722, -6.987, -8.642], [-4.715, -5.093, -8.607], [-4.711, 0.005, -8.598], [-1.571, 0.006, -8.588], [-6.295, -4.518, -7.723], [-3.147, -4.518, -7.712], [-3.141, -9.618, -7.706], [-6.29, -9.613, -7.704], [-6.288, -2.555, -7.732], [-3.146, -7.652, -7.722], [-6.294, -7.648, -7.718], [-3.147, -2.555, -7.716], [-3.145, -5.091, -5.892], [-3.146, -6.986, -5.912], [-6.291, -5.088, -5.897], [-6.292, -6.982, -5.91], [-3.144, -10.189, -5.89], [-6.29, -1.89, -5.919], [-6.29, -10.187, -5.889], [-3.146, -1.887, -5.91], [-4.718, -7.645, -4.994], [-4.718, -9.611, -4.994], [-7.864, -7.645, -4.994], [-7.864, -9.611, -4.994], [-1.573, -2.548, -4.994], [-1.573, -4.514, -4.994], [-4.718, -2.548, -4.994], [-4.718, -4.514, -4.994], [-1.573, -5.086, -3.178], [-7.864, -6.978, -3.178], [-4.718, -5.086, -3.178], [-4.718, -6.978, -3.178], [-7.864, -10.184, -3.178], [-4.718, -1.881, -3.178], [-4.718, -10.184, -3.178], [-1.573, -1.881, -3.178], [-3.145, -7.645, -2.27], [-3.145, -9.611, -2.27], [-6.291, -7.645, -2.27], [-6.291, -9.611, -2.27], [-6.291, -2.548, -2.27], [-6.291, -4.514, -2.27], [-3.145, -2.548, -2.27], [-3.145, -4.514, -2.27], [-6.291, -5.086, -0.454], [-6.291, -6.978, -0.454], [-3.145, -5.086, -0.454], [-3.145, -6.978, -0.454], [-6.291, -10.184, -0.454], [-3.145, -1.881, -0.454], [-3.145, -10.184, -0.454], [-6.291, -1.881, -0.454], [-7.864, -7.645, 0.454], [-7.864, -9.611, 0.454], [-4.718, -7.645, 0.454], [-4.718, -9.611, 0.454], [-4.718, -2.548, 0.454], [-4.718, -4.514, 0.454], [-1.573, -2.548, 0.454], [-1.573, -4.514, 0.454], [-4.718, -5.086, 2.27], [-4.718, -6.978, 2.27], [-1.573, -5.086, 2.27], [-7.864, -6.978, 2.27], [-4.718, -10.184, 2.27], [-1.573, -1.881, 2.27], [-7.864, -10.184, 2.27], [-4.718, -1.881, 2.27], [-6.291, -7.645, 3.178], [-6.291, -9.611, 3.178], [-3.145, -7.645, 3.178], [-3.145, -9.611, 3.178], [-3.145, -2.548, 3.178], [-3.145, -4.514, 3.178], [-6.291, -2.548, 3.178], [-6.291, -4.514, 3.178], [-3.145, -5.086, 4.994], [-3.145, -6.978, 4.994], [-6.291, -5.086, 4.994], [-6.291, -6.978, 4.994], [-3.145, -10.184, 4.994], [-6.291, -1.881, 4.994], [-6.291, -10.184, 4.994], [-3.145, -1.881, 4.994], [-4.722, -7.639, 5.909], [-4.715, -9.602, 5.899], [-7.86, -7.644, 5.904], [-7.861, -9.608, 5.906], [-1.571, -2.546, 5.891], [-1.575, -4.51, 5.896], [-4.72, -2.544, 5.9], [-4.722, -4.51, 5.898], [-7.876, -5.088, 7.693], [-4.734, -5.086, 7.698], [-1.555, 0.021, 7.7], [-4.7, 0.016, 7.713], [-1.566, -1.874, 7.71], [-4.721, -1.88, 7.73], [-7.859, -6.981, 7.739], [-4.731, -6.98, 7.751], [-3.163, -4.507, 8.584], [-6.31, -4.516, 8.604], [-6.262, -9.594, 8.615], [-3.13, -9.607, 8.618], [-3.132, -2.545, 8.602], [-3.144, -7.649, 8.628], [-6.303, -2.546, 8.624], [-6.3, -7.638, 8.68], [-3.165, -5.085, 10.372], [-6.359, -5.088, 10.398], [-3.071, 0.033, 10.408], [-6.252, 0.02, 10.418], [-3.116, -1.86, 10.418], [-3.14, -6.969, 10.452], [-6.32, -1.868, 10.466], [-6.326, -6.98, 10.583], [-4.76, -4.449, 11.227], [-1.629, -4.472, 11.23], [-7.791, -9.608, 11.268], [-4.708, -2.524, 11.281], [-4.655, -9.563, 11.33], [-4.679, -7.618, 11.436], [-1.593, -2.51, 11.465], [-7.942, -7.683, 11.507], [-4.431, -0.598, 13.154], [-5.049, -5.229, 13.199], [-1.929, -4.9, 13.352], [-4.214, -9.949, 13.49], [-3.559, -7.152, 13.664], [-2.146, -2.143, 13.818], [-8.237, -8.812, 14.537], [-6.456, -3.771, 14.708], [-5.916, -7.819, 15.102], [-4.16, -2.876, 15.316], [-3.013, -0.22, 15.304], [-4.663, -5.456, 15.679], [-2.797, -7.108, 16.239], [-1.142, -1.999, 16.227], [-5.235, -0.026, 16.752], [-6.905, -5.168, 16.866], [-3.4, -1.738, 17.585], [-5.051, -6.941, 17.662], [-5.301, -9.539, 17.686], [-3.706, -4.435, 17.867], [-3.076, -8.518, 18.433], [-1.49, -3.365, 18.462], [-5.555, -2.346, 19.078], [-7.142, -7.506, 19.113], [-7.41, -10.133, 19.266], [-5.827, -5.022, 19.298], [-2.449, -1.642, 20.098], [-4.022, -6.798, 20.118], [-3.36, -9.871, 20.656], [-1.802, -4.789, 20.628], [-4.722, -1.452, 21.426], [-6.278, -6.52, 21.418], [-6.497, -9.186, 21.63], [-5.014, -4.071, 21.629], [-4.295, -8.147, 22.389], [-2.754, -3.076, 22.28], [-6.841, -1.995, 23.003], [-8.349, -7.075, 22.978], [-8.582, -9.773, 23.073], [-7.168, -4.676, 23.128], [-3.694, -1.427, 23.93], [-5.286, -6.323, 23.869]]}, "structure_relaxed_in_r2scan": {"lattice_angstrom": [[-6.291, 0.0, 0.0], [-3.145, -10.195, 0.0], [-1.002, -1.65, 41.976]], "species": ["Sn", "Sn", "Ni", "Sn", "Ni", "Sn", "Ni", "Ni", "Ni", "Ni", "Sn", "Sn", "Sn", "Sn", "Ga", "Ga", "N", "Ga", "Ga", "N", "N", "N", "N", "N", "N", "Al", "N", "Al", "Al", "Al", "Ga", "Ga", "N", "Ga", "Ga", "N", "N", "N", "N", "N", "N", "Al", "N", "Al", "Al", "Al", "N", "N", "N", "N", "Ga", "Ga", "Ga", "Ga", "Al", "N", "Al", "N", "Al", "N", "Al", "N", "Ga", "N", "Ga", "N", "Ga", "N", "Ga", "N", "Al", "N", "Al", "N", "Al", "N", "Al", "N", "Ga", "N", "Ga", "N", "Ga", "N", "Ga", "N", "Al", "N", "Al", "N", "Al", "N", "Al", "N", "Ga", "N", "Ga", "N", "Ga", "N", "Ga", "N", "Al", "N", "Al", "N", "Al", "N", "Al", "N", "Ga", "N", "Ga", "N", "Ga", "N", "Ga", "N", "Al", "N", "Al", "N", "Al", "N", "Al", "N", "Ga", "N", "Ga", "N", "Ga", "N", "Ga", "N", "Al", "Al", "Al", "Al", "N", "N", "N", "N", "N", "N", "N", "N", "Ga", "Ga", "Ga", "Ga", "Al", "Al", "Al", "Al", "N", "N", "N", "N", "N", "N", "N", "Ga", "N", "Ga", "Ga", "Ga", "Sn", "Sn", "Sn", "Sn", "Ni", "Ni", "Ni", "Ni", "Sn", "Sn", "Ni", "Ni", "Sn", "Sn", "Sn", "Sn", "Ni", "Ni", "Sn", "Sn", "Ni", "Ni", "Sn", "Sn", "Ni", "Ni", "Sn", "Sn", "Sn", "Sn", "Ni", "Ni", "Sn", "Sn", "Ni", "Ni", "Sn", "Sn", "Ni", "Ni", "Sn", "Sn"], "cartesian_positions_angstrom": [[-2.179, -2.836, -17.421], [-3.348, -7.674, -17.238], [-8.022, -9.575, -16.741], [-6.388, -7.257, -16.731], [-6.407, -4.436, -16.533], [-5.53, -2.009, -16.412], [-3.335, -1.242, -15.684], [-1.331, -2.288, -15.054], [-8.17, -7.378, -15.026], [-4.533, -7.406, -15.021], [-4.676, -9.947, -14.503], [-1.588, -4.948, -14.456], [-4.799, -5.032, -14.463], [-7.794, -9.864, -14.278], [-3.06, -2.418, -13.375], [-6.288, -7.539, -13.305], [-3.217, -4.38, -13.165], [-6.439, -2.546, -13.148], [-3.178, -7.632, -13.147], [-6.289, -4.483, -13.039], [-3.143, -9.625, -13.012], [-6.185, -9.496, -13.004], [-3.138, -1.874, -11.451], [-6.297, -6.976, -11.396], [-3.155, -6.956, -11.366], [-3.165, -5.062, -11.366], [-6.28, -1.904, -11.348], [-3.12, 0.016, -11.294], [-6.292, -5.102, -11.294], [-6.284, -0.024, -11.263], [-4.688, -2.562, -10.478], [-7.859, -7.652, -10.469], [-1.595, -4.512, -10.438], [-1.593, -2.56, -10.462], [-4.733, -7.652, -10.461], [-4.712, -4.512, -10.422], [-7.852, -9.612, -10.404], [-4.703, -9.611, -10.386], [-4.707, -1.892, -8.653], [-7.864, -6.987, -8.646], [-1.578, -1.891, -8.646], [-7.873, -5.093, -8.622], [-4.722, -6.987, -8.641], [-4.714, -5.093, -8.614], [-4.71, 0.006, -8.6], [-1.57, 0.007, -8.591], [-6.295, -4.516, -7.722], [-3.146, -4.516, -7.709], [-3.139, -9.615, -7.701], [-6.288, -9.611, -7.699], [-6.286, -2.555, -7.735], [-3.146, -7.651, -7.726], [-6.293, -7.648, -7.722], [-3.146, -2.555, -7.719], [-3.145, -5.091, -5.895], [-3.145, -6.986, -5.91], [-6.292, -5.088, -5.9], [-6.291, -6.983, -5.908], [-3.144, -10.189, -5.892], [-6.29, -1.89, -5.916], [-6.291, -10.187, -5.89], [-3.145, -1.887, -5.908], [-4.718, -7.645, -4.994], [-4.718, -9.611, -4.994], [-7.864, -7.645, -4.994], [-7.864, -9.611, -4.994], [-1.573, -2.548, -4.994], [-1.573, -4.514, -4.994], [-4.718, -2.548, -4.994], [-4.718, -4.514, -4.994], [-1.573, -5.086, -3.178], [-7.864, -6.978, -3.178], [-4.718, -5.086, -3.178], [-4.718, -6.978, -3.178], [-7.864, -10.184, -3.178], [-4.718, -1.881, -3.178], [-4.718, -10.184, -3.178], [-1.573, -1.881, -3.178], [-3.145, -7.645, -2.27], [-3.145, -9.611, -2.27], [-6.291, -7.645, -2.27], [-6.291, -9.611, -2.27], [-6.291, -2.548, -2.27], [-6.291, -4.514, -2.27], [-3.145, -2.548, -2.27], [-3.145, -4.514, -2.27], [-6.291, -5.086, -0.454], [-6.291, -6.978, -0.454], [-3.145, -5.086, -0.454], [-3.145, -6.978, -0.454], [-6.291, -10.184, -0.454], [-3.145, -1.881, -0.454], [-3.145, -10.184, -0.454], [-6.291, -1.881, -0.454], [-7.864, -7.645, 0.454], [-7.864, -9.611, 0.454], [-4.718, -7.645, 0.454], [-4.718, -9.611, 0.454], [-4.718, -2.548, 0.454], [-4.718, -4.514, 0.454], [-1.573, -2.548, 0.454], [-1.573, -4.514, 0.454], [-4.718, -5.086, 2.27], [-4.718, -6.978, 2.27], [-1.573, -5.086, 2.27], [-7.864, -6.978, 2.27], [-4.718, -10.184, 2.27], [-1.573, -1.881, 2.27], [-7.864, -10.184, 2.27], [-4.718, -1.881, 2.27], [-6.291, -7.645, 3.178], [-6.291, -9.611, 3.178], [-3.145, -7.645, 3.178], [-3.145, -9.611, 3.178], [-3.145, -2.548, 3.178], [-3.145, -4.514, 3.178], [-6.291, -2.548, 3.178], [-6.291, -4.514, 3.178], [-3.145, -5.086, 4.994], [-3.145, -6.978, 4.994], [-6.291, -5.086, 4.994], [-6.291, -6.978, 4.994], [-3.145, -10.184, 4.994], [-6.291, -1.881, 4.994], [-6.291, -10.184, 4.994], [-3.145, -1.881, 4.994], [-4.723, -7.64, 5.914], [-4.716, -9.601, 5.895], [-7.86, -7.645, 5.909], [-7.86, -9.606, 5.902], [-1.572, -2.546, 5.894], [-1.574, -4.508, 5.89], [-4.72, -2.543, 5.905], [-4.722, -4.508, 5.892], [-7.878, -5.086, 7.694], [-4.735, -5.084, 7.698], [-1.558, 0.023, 7.704], [-4.702, 0.018, 7.717], [-1.568, -1.872, 7.704], [-4.723, -1.878, 7.726], [-7.858, -6.98, 7.735], [-4.736, -6.978, 7.749], [-3.164, -4.5, 8.574], [-6.31, -4.512, 8.595], [-6.265, -9.59, 8.614], [-3.132, -9.602, 8.61], [-3.133, -2.54, 8.61], [-3.145, -7.646, 8.634], [-6.307, -2.545, 8.629], [-6.304, -7.636, 8.696], [-3.166, -5.082, 10.368], [-6.365, -5.082, 10.396], [-3.076, 0.04, 10.42], [-6.257, 0.026, 10.419], [-3.119, -1.853, 10.413], [-3.14, -6.963, 10.441], [-6.326, -1.863, 10.452], [-6.335, -6.976, 10.587], [-4.762, -4.44, 11.214], [-1.632, -4.463, 11.215], [-7.797, -9.605, 11.274], [-4.717, -2.508, 11.295], [-4.656, -9.555, 11.327], [-4.678, -7.606, 11.453], [-1.594, -2.507, 11.463], [-7.957, -7.679, 11.541], [-4.495, -0.644, 13.162], [-5.011, -5.24, 13.178], [-1.924, -4.858, 13.36], [-4.218, -9.932, 13.494], [-3.534, -7.171, 13.65], [-2.108, -2.162, 13.822], [-8.178, -8.784, 14.491], [-6.412, -3.76, 14.662], [-5.856, -7.814, 15.107], [-4.116, -2.89, 15.318], [-3.021, -0.216, 15.245], [-4.642, -5.454, 15.641], [-2.751, -7.097, 16.208], [-1.094, -1.984, 16.214], [-5.21, -0.019, 16.715], [-6.89, -5.15, 16.829], [-3.361, -1.737, 17.581], [-4.989, -6.915, 17.675], [-5.29, -9.528, 17.671], [-3.702, -4.434, 17.86], [-3.043, -8.508, 18.406], [-1.475, -3.355, 18.452], [-5.534, -2.342, 19.069], [-7.106, -7.49, 19.108], [-7.43, -10.128, 19.246], [-5.875, -5.016, 19.274], [-2.44, -1.624, 20.092], [-3.996, -6.777, 20.122], [-3.375, -9.873, 20.64], [-1.834, -4.798, 20.626], [-4.698, -1.446, 21.459], [-6.229, -6.485, 21.425], [-6.52, -9.178, 21.636], [-5.059, -4.059, 21.65], [-4.312, -8.148, 22.388], [-2.788, -3.076, 22.287], [-6.892, -1.954, 23.013], [-8.346, -7.08, 22.971], [-8.632, -9.768, 23.07], [-7.234, -4.674, 23.139], [-3.738, -1.448, 23.952], [-5.327, -6.333, 23.903]]}}, {"contact_face": "(110)", "contact_strains_percent": [3.0, -3.9], "area_angstrom2": 64.1, "formula": "Al36Ga36N72Ni20Sn28", "electron_barrier_eV": 1.97, "hole_barrier_eV": 2.21, "interface_energy_J_per_m2": 2.04, "rough_electron_barrier_at_the_opposite_face_eV": 1.8, "k_mesh": [4, 4, 1], "largest_force_eV_per_angstrom": 0.095, "relaxation_settled": true, "thickest_mixed_layer_angstrom": 0.0, "contact_atoms": 48, "contact_atoms_over_3.6_angstrom_from_the_semiconductors": 34, "structure_from_the_learned_potential": {"lattice_angstrom": [[-6.291, 0.0, 0.0], [-3.145, -10.195, 0.0], [-0.179, 1.594, 38.697]], "species": ["Sn", "Sn", "Ni", "Ni", "Sn", "Sn", "Ni", "Ni", "Ni", "Ni", "Sn", "Sn", "Sn", "Sn", "N", "Al", "Al", "Al", "N", "N", "N", "Al", "N", "N", "Ga", "Ga", "N", "Ga", "N", "Ga", "Al", "N", "N", "Al", "Al", "N", "Al", "N", "N", "N", "N", "N", "Ga", "Ga", "Ga", "Ga", "Al", "N", "Al", "N", "Al", "N", "Al", "N", "Ga", "N", "Ga", "N", "Ga", "N", "Ga", "N", "Al", "N", "Al", "N", "Al", "N", "Al", "N", "Ga", "N", "Ga", "N", "Ga", "N", "Ga", "N", "Al", "N", "Al", "N", "Al", "N", "Al", "N", "Ga", "N", "Ga", "N", "Ga", "N", "Ga", "N", "Al", "N", "Al", "N", "Al", "N", "Al", "N", "Ga", "N", "Ga", "N", "Ga", "N", "Ga", "N", "Al", "N", "Al", "N", "Al", "N", "Al", "N", "Ga", "N", "Ga", "N", "Ga", "N", "Ga", "N", "Al", "Al", "Al", "Al", "N", "N", "N", "N", "N", "Ga", "N", "Ga", "N", "Ga", "N", "Ga", "Al", "N", "Al", "N", "Al", "N", "Al", "N", "Ga", "N", "N", "N", "N", "Ga", "Ga", "Ga", "Sn", "Sn", "Ni", "Sn", "Ni", "Sn", "Sn", "Sn", "Ni", "Ni", "Sn", "Sn", "Ni", "Ni", "Sn", "Sn", "Ni", "Ni", "Sn", "Sn", "Sn", "Sn", "Ni", "Ni", "Sn", "Sn", "Ni", "Ni", "Sn", "Sn", "Ni", "Ni", "Sn", "Sn"], "cartesian_positions_angstrom": [[-5.878, -4.59, -16.279], [-7.526, -9.687, -16.263], [-3.096, -8.029, -15.728], [-1.46, -2.806, -15.356], [-2.59, -5.472, -15.364], [-1.216, -0.21, -15.145], [-4.887, -6.342, -14.75], [-3.541, -1.221, -14.588], [-6.882, -4.726, -13.845], [-8.274, -9.718, -13.693], [-5.788, -2.339, -13.563], [-6.674, -7.454, -13.419], [-3.508, -7.835, -13.248], [-2.866, -3.213, -13.211], [-6.233, -1.883, -11.422], [-3.213, -0.059, -11.396], [-6.234, -0.006, -11.38], [-6.328, -5.108, -11.359], [-3.074, -1.923, -11.37], [-3.184, -6.958, -11.317], [-6.345, -6.989, -11.308], [-3.138, -5.102, -11.215], [-4.734, -9.627, -10.552], [-4.751, -4.515, -10.445], [-4.682, -2.557, -10.464], [-1.501, -2.541, -10.451], [-7.858, -9.616, -10.419], [-4.778, -7.664, -10.43], [-1.556, -4.507, -10.388], [-7.892, -7.659, -10.406], [-1.574, 0.002, -8.65], [-4.705, -1.897, -8.649], [-1.548, -1.883, -8.646], [-4.733, -5.096, -8.6], [-4.715, -0.009, -8.6], [-4.734, -6.994, -8.628], [-7.856, -5.096, -8.574], [-7.881, -6.987, -8.608], [-3.154, -9.616, -7.737], [-6.283, -9.618, -7.732], [-3.152, -4.517, -7.719], [-6.288, -4.513, -7.701], [-3.13, -2.552, -7.726], [-6.277, -2.55, -7.713], [-3.16, -7.654, -7.704], [-6.302, -7.655, -7.703], [-3.147, -5.088, -5.89], [-3.149, -6.982, -5.904], [-6.289, -5.09, -5.882], [-6.292, -6.983, -5.903], [-3.148, -10.186, -5.897], [-6.288, -1.883, -5.909], [-6.286, -10.189, -5.896], [-3.144, -1.887, -5.916], [-4.718, -7.645, -4.994], [-4.718, -9.611, -4.994], [-7.864, -7.645, -4.994], [-7.864, -9.611, -4.994], [-1.573, -2.548, -4.994], [-1.573, -4.514, -4.994], [-4.718, -2.548, -4.994], [-4.718, -4.514, -4.994], [-1.573, -5.086, -3.178], [-7.864, -6.978, -3.178], [-4.718, -5.086, -3.178], [-4.718, -6.978, -3.178], [-7.864, -10.184, -3.178], [-4.718, -1.881, -3.178], [-4.718, -10.184, -3.178], [-1.573, -1.881, -3.178], [-3.145, -7.645, -2.27], [-3.145, -9.611, -2.27], [-6.291, -7.645, -2.27], [-6.291, -9.611, -2.27], [-6.291, -2.548, -2.27], [-6.291, -4.514, -2.27], [-3.145, -2.548, -2.27], [-3.145, -4.514, -2.27], [-6.291, -5.086, -0.454], [-6.291, -6.978, -0.454], [-3.145, -5.086, -0.454], [-3.145, -6.978, -0.454], [-6.291, -10.184, -0.454], [-3.145, -1.881, -0.454], [-3.145, -10.184, -0.454], [-6.291, -1.881, -0.454], [-7.864, -7.645, 0.454], [-7.864, -9.611, 0.454], [-4.718, -7.645, 0.454], [-4.718, -9.611, 0.454], [-4.718, -2.548, 0.454], [-4.718, -4.514, 0.454], [-1.573, -2.548, 0.454], [-1.573, -4.514, 0.454], [-4.718, -5.086, 2.27], [-4.718, -6.978, 2.27], [-1.573, -5.086, 2.27], [-7.864, -6.978, 2.27], [-4.718, -10.184, 2.27], [-1.573, -1.881, 2.27], [-7.864, -10.184, 2.27], [-4.718, -1.881, 2.27], [-6.291, -7.645, 3.178], [-6.291, -9.611, 3.178], [-3.145, -7.645, 3.178], [-3.145, -9.611, 3.178], [-3.145, -2.548, 3.178], [-3.145, -4.514, 3.178], [-6.291, -2.548, 3.178], [-6.291, -4.514, 3.178], [-3.145, -5.086, 4.994], [-3.145, -6.978, 4.994], [-6.291, -5.086, 4.994], [-6.291, -6.978, 4.994], [-3.145, -10.184, 4.994], [-6.291, -1.881, 4.994], [-6.291, -10.184, 4.994], [-3.145, -1.881, 4.994], [-4.713, -7.641, 5.901], [-4.712, -9.605, 5.891], [-7.868, -7.64, 5.9], [-7.872, -9.604, 5.894], [-1.57, -2.549, 5.891], [-1.573, -4.511, 5.908], [-4.72, -2.548, 5.887], [-4.718, -4.51, 5.911], [-1.557, 0.017, 7.689], [-4.739, 0.024, 7.694], [-7.858, -5.09, 7.715], [-4.714, -5.088, 7.721], [-4.723, -1.875, 7.718], [-1.569, -1.883, 7.722], [-4.7, -6.977, 7.738], [-7.876, -6.98, 7.74], [-6.291, -9.593, 8.52], [-3.156, -2.572, 8.576], [-6.292, -4.498, 8.633], [-6.286, -7.637, 8.602], [-3.136, -4.529, 8.639], [-6.282, -2.539, 8.613], [-3.154, -9.614, 8.653], [-3.143, -7.651, 8.674], [-3.143, 0.018, 10.268], [-3.154, -1.871, 10.404], [-6.279, -5.079, 10.444], [-6.276, -6.947, 10.427], [-3.134, -5.106, 10.456], [-6.296, -1.863, 10.489], [-0.026, 0.033, 10.507], [-3.146, -6.995, 10.577], [-1.595, -2.617, 11.151], [-7.806, -9.568, 11.21], [-4.705, -4.465, 11.252], [-4.818, -9.624, 11.278], [-1.562, -4.487, 11.355], [-4.709, -2.469, 11.428], [-4.771, -7.7, 11.405], [-7.797, -7.634, 11.415], [-6.545, -9.813, 13.048], [-4.516, -4.589, 13.384], [-6.261, -7.289, 13.458], [-7.922, -5.38, 13.613], [-4.411, -1.96, 13.694], [-6.359, -0.456, 14.228], [-4.012, -7.578, 14.564], [-2.253, -2.308, 14.81], [-5.787, -5.639, 15.365], [-4.163, -0.538, 15.71], [-7.07, -8.055, 15.758], [-5.461, -2.98, 15.857], [-1.374, -4.114, 16.306], [-2.969, -9.124, 16.355], [-2.037, 0.046, 17.032], [-3.586, -5.152, 16.938], [-3.32, -2.46, 17.256], [-4.896, -7.489, 17.148], [-5.152, -0.661, 18.086], [-6.685, -5.777, 17.967], [-1.076, -2.654, 18.549], [-2.654, -7.777, 18.56], [-2.868, -0.922, 19.392], [-4.444, -6.015, 19.319], [-4.158, -3.373, 19.555], [-5.767, -8.475, 19.54], [-6.393, -4.37, 20.166], [-7.983, -9.494, 20.248], [-0.78, -0.33, 20.972], [-2.316, -5.436, 20.776], [-2.016, -2.737, 21.061], [-3.678, -7.926, 20.996], [-3.855, -1.031, 21.894], [-5.515, -6.148, 21.784]]}, "structure_relaxed_in_r2scan": {"lattice_angstrom": [[-6.291, 0.0, 0.0], [-3.145, -10.195, 0.0], [-0.184, 1.54, 38.667]], "species": ["Sn", "Sn", "Ni", "Ni", "Sn", "Sn", "Ni", "Ni", "Ni", "Ni", "Sn", "Sn", "Sn", "Sn", "N", "Al", "Al", "Al", "N", "N", "N", "Al", "N", "N", "Ga", "Ga", "N", "Ga", "N", "Ga", "Al", "N", "N", "Al", "Al", "N", "Al", "N", "N", "N", "N", "N", "Ga", "Ga", "Ga", "Ga", "Al", "N", "Al", "N", "Al", "N", "Al", "N", "Ga", "N", "Ga", "N", "Ga", "N", "Ga", "N", "Al", "N", "Al", "N", "Al", "N", "Al", "N", "Ga", "N", "Ga", "N", "Ga", "N", "Ga", "N", "Al", "N", "Al", "N", "Al", "N", "Al", "N", "Ga", "N", "Ga", "N", "Ga", "N", "Ga", "N", "Al", "N", "Al", "N", "Al", "N", "Al", "N", "Ga", "N", "Ga", "N", "Ga", "N", "Ga", "N", "Al", "N", "Al", "N", "Al", "N", "Al", "N", "Ga", "N", "Ga", "N", "Ga", "N", "Ga", "N", "Al", "Al", "Al", "Al", "N", "N", "N", "N", "N", "Ga", "N", "Ga", "N", "Ga", "N", "Ga", "Al", "N", "Al", "N", "Al", "N", "Al", "N", "Ga", "N", "N", "N", "N", "Ga", "Ga", "Ga", "Sn", "Sn", "Ni", "Sn", "Ni", "Sn", "Sn", "Sn", "Ni", "Ni", "Sn", "Sn", "Ni", "Ni", "Sn", "Sn", "Ni", "Ni", "Sn", "Sn", "Sn", "Sn", "Ni", "Ni", "Sn", "Sn", "Ni", "Ni", "Sn", "Sn", "Ni", "Ni", "Sn", "Sn"], "cartesian_positions_angstrom": [[-5.819, -4.532, -16.27], [-7.467, -9.635, -16.236], [-3.042, -7.98, -15.697], [-1.453, -2.77, -15.284], [-2.537, -5.417, -15.354], [-1.167, -0.152, -15.161], [-4.829, -6.274, -14.705], [-3.478, -1.16, -14.534], [-6.793, -4.702, -13.837], [-8.254, -9.709, -13.677], [-5.78, -2.244, -13.584], [-6.66, -7.372, -13.444], [-3.473, -7.808, -13.244], [-2.939, -3.241, -13.211], [-6.238, -1.87, -11.414], [-3.224, -0.045, -11.418], [-6.228, 0.011, -11.401], [-6.331, -5.096, -11.389], [-3.083, -1.903, -11.349], [-3.18, -6.936, -11.302], [-6.347, -6.98, -11.29], [-3.151, -5.071, -11.241], [-4.738, -9.618, -10.546], [-4.759, -4.507, -10.428], [-4.689, -2.548, -10.471], [-1.506, -2.537, -10.471], [-7.861, -9.605, -10.402], [-4.778, -7.653, -10.438], [-1.561, -4.499, -10.383], [-7.891, -7.652, -10.412], [-1.578, 0.007, -8.672], [-4.709, -1.893, -8.637], [-1.549, -1.881, -8.642], [-4.738, -5.09, -8.615], [-4.717, -0.002, -8.612], [-4.733, -6.991, -8.619], [-7.859, -5.089, -8.593], [-7.881, -6.982, -8.598], [-3.158, -9.613, -7.731], [-6.283, -9.616, -7.725], [-3.155, -4.513, -7.714], [-6.292, -4.51, -7.694], [-3.131, -2.55, -7.737], [-6.28, -2.548, -7.721], [-3.161, -7.651, -7.711], [-6.303, -7.654, -7.711], [-3.148, -5.087, -5.901], [-3.148, -6.983, -5.897], [-6.29, -5.09, -5.892], [-6.292, -6.985, -5.897], [-3.15, -10.187, -5.908], [-6.289, -1.885, -5.902], [-6.286, -10.19, -5.907], [-3.143, -1.89, -5.911], [-4.718, -7.645, -4.994], [-4.718, -9.611, -4.994], [-7.864, -7.645, -4.994], [-7.864, -9.611, -4.994], [-1.573, -2.548, -4.994], [-1.573, -4.514, -4.994], [-4.718, -2.548, -4.994], [-4.718, -4.514, -4.994], [-1.573, -5.086, -3.178], [-7.864, -6.978, -3.178], [-4.718, -5.086, -3.178], [-4.718, -6.978, -3.178], [-7.864, -10.184, -3.178], [-4.718, -1.881, -3.178], [-4.718, -10.184, -3.178], [-1.573, -1.881, -3.178], [-3.145, -7.645, -2.27], [-3.145, -9.611, -2.27], [-6.291, -7.645, -2.27], [-6.291, -9.611, -2.27], [-6.291, -2.548, -2.27], [-6.291, -4.514, -2.27], [-3.145, -2.548, -2.27], [-3.145, -4.514, -2.27], [-6.291, -5.086, -0.454], [-6.291, -6.978, -0.454], [-3.145, -5.086, -0.454], [-3.145, -6.978, -0.454], [-6.291, -10.184, -0.454], [-3.145, -1.881, -0.454], [-3.145, -10.184, -0.454], [-6.291, -1.881, -0.454], [-7.864, -7.645, 0.454], [-7.864, -9.611, 0.454], [-4.718, -7.645, 0.454], [-4.718, -9.611, 0.454], [-4.718, -2.548, 0.454], [-4.718, -4.514, 0.454], [-1.573, -2.548, 0.454], [-1.573, -4.514, 0.454], [-4.718, -5.086, 2.27], [-4.718, -6.978, 2.27], [-1.573, -5.086, 2.27], [-7.864, -6.978, 2.27], [-4.718, -10.184, 2.27], [-1.573, -1.881, 2.27], [-7.864, -10.184, 2.27], [-4.718, -1.881, 2.27], [-6.291, -7.645, 3.178], [-6.291, -9.611, 3.178], [-3.145, -7.645, 3.178], [-3.145, -9.611, 3.178], [-3.145, -2.548, 3.178], [-3.145, -4.514, 3.178], [-6.291, -2.548, 3.178], [-6.291, -4.514, 3.178], [-3.145, -5.086, 4.994], [-3.145, -6.978, 4.994], [-6.291, -5.086, 4.994], [-6.291, -6.978, 4.994], [-3.145, -10.184, 4.994], [-6.291, -1.881, 4.994], [-6.291, -10.184, 4.994], [-3.145, -1.881, 4.994], [-4.711, -7.642, 5.911], [-4.712, -9.605, 5.886], [-7.87, -7.641, 5.912], [-7.871, -9.604, 5.888], [-1.57, -2.55, 5.901], [-1.572, -4.511, 5.902], [-4.721, -2.549, 5.899], [-4.717, -4.51, 5.905], [-1.558, 0.018, 7.697], [-4.738, 0.024, 7.702], [-7.859, -5.089, 7.724], [-4.714, -5.09, 7.729], [-4.726, -1.877, 7.715], [-1.57, -1.883, 7.714], [-4.695, -6.98, 7.73], [-7.879, -6.981, 7.735], [-6.291, -9.591, 8.519], [-3.155, -2.568, 8.594], [-6.289, -4.493, 8.624], [-6.285, -7.637, 8.612], [-3.137, -4.523, 8.635], [-6.287, -2.539, 8.63], [-3.151, -9.608, 8.642], [-3.144, -7.649, 8.702], [-3.14, 0.025, 10.287], [-3.158, -1.865, 10.397], [-6.28, -5.078, 10.452], [-6.272, -6.94, 10.394], [-3.135, -5.104, 10.469], [-6.305, -1.859, 10.474], [-0.026, 0.039, 10.513], [-3.148, -6.992, 10.576], [-1.604, -2.595, 11.195], [-7.806, -9.555, 11.207], [-4.706, -4.462, 11.259], [-4.81, -9.612, 11.268], [-1.56, -4.473, 11.352], [-4.718, -2.46, 11.43], [-4.787, -7.687, 11.45], [-7.782, -7.608, 11.446], [-6.62, -9.816, 13.088], [-4.527, -4.567, 13.396], [-6.286, -7.311, 13.442], [-7.935, -5.416, 13.59], [-4.461, -1.951, 13.679], [-6.415, -0.478, 14.232], [-4.048, -7.52, 14.538], [-2.271, -2.317, 14.722], [-5.855, -5.587, 15.329], [-4.197, -0.539, 15.698], [-7.06, -8.044, 15.756], [-5.468, -2.98, 15.86], [-1.396, -4.085, 16.303], [-2.987, -9.12, 16.294], [-2.048, 0.045, 17.029], [-3.609, -5.136, 16.913], [-3.287, -2.443, 17.192], [-4.88, -7.479, 17.116], [-5.177, -0.657, 18.075], [-6.702, -5.782, 17.943], [-1.072, -2.64, 18.536], [-2.642, -7.764, 18.529], [-2.885, -0.905, 19.378], [-4.469, -6.01, 19.316], [-4.122, -3.358, 19.533], [-5.741, -8.464, 19.535], [-6.364, -4.368, 20.134], [-7.96, -9.489, 20.243], [-0.762, -0.335, 20.966], [-2.3, -5.429, 20.759], [-1.957, -2.746, 21.041], [-3.633, -7.914, 20.965], [-3.811, -1.024, 21.899], [-5.488, -6.132, 21.8]]}}], "notes_on_the_results": {"notes": ["the search could add or remove atoms at the chemical potentials given, as if from a reservoir, and the interface energy includes what that gained; had the two crystals been their only source, with pure elements left over or the alloy's proportions shifted, the same cells would give 1.96 J/m², or less if those elements reacted in turn"]}, "run_times": ["structure search with the learned potential PET-MAD, 4 runs (192 to 208 atoms): 511 to 1,091 s each on 16 vCPUs (AMD EPYC, Intel Xeon).", "r²SCAN relaxation in our DFT code, 4 runs (192 to 208 atoms): 422 to 1,637 s each on 16 vCPUs (Intel Xeon).", "r²SCAN single point in our DFT code (194 atoms): 2,131 s on 16 vCPUs (Intel Xeon).", "r²SCAN single point in our DFT code, 3 runs (192 to 208 atoms): 270 to 569 s each on 16 vCPUs (Intel Xeon)."]}